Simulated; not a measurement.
{"formula": "Cs2CrCl5", "space_group": "P4/mmm", "property": "Bader charges", "method": {"name": "r²SCAN+U+rVV10 (U = 1 eV on Cr), with Bader's analysis of the density", "program": "our DFT code", "known_error": "In our tests on over 100 crystals, our DFT code's and VASP's mean charges of an element differed by 0.01 e in the median, and by about 0.3 e at most, in perchlorates, where our DFT code's match a calculation with all the electrons."}, "notes": ["A Bader charge is not an oxidation state: in a salt it's usually smaller, and in an alloy it also counts how the atoms share the space.", "Our own script averages the atoms' charges, and gives any maximum of the density on a bond between two like atoms of a non-metal or metalloid to those atoms.", "The remaining notes are on the crystal's structure and ground state.", "In our tests on five chlorides and bromides, the gap in r²SCAN with a U was up to 1.5 eV too narrow.", "r²SCAN+U+rVV10 can choose the wrong magnetic order, or give one to a crystal that really has none."], "structure": {"cell": {"a": 7.289, "c": 4.843}, "sites": [["Cs", "2e", 0, 0.5, 0.5], ["Cr", "1a", 0, 0, 0], ["Cl", "1b", 0, 0, 0.5], ["Cl", "4j", 0.2277, 0.2277, 0]], "relaxed_in": "r²SCAN+U+rVV10 (U = 1 eV on Cr)", "starting_structure": "a calculated one from the Alexandria database"}, "values": {"mean_charges_e": {"Cs": 0.88, "Cr": 1.68, "Cl": -0.69}, "mean_basin_volumes_Å3": {"Cs": 36.2, "Cr": 9.2, "Cl": 30.2}}, "ground_state": {"method": "r²SCAN+U+rVV10", "program": "our DFT code", "energy_above_hull_meV_per_atom": 40, "magnetic_order": "antiferromagnetic"}, "notes_on_the_results": {"notes": ["The basins leave out 10% of the cell, where the density is under 0.001 electrons per bohr³."]}, "run_times": {"this_property": ["Our DFT code, r²SCAN+U+rVV10 single point with Bader charges (16 atoms, 72 k-points, spin-polarised): 25 s on 16 vCPUs (Intel Xeon)."]}}